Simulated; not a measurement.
{"formula": "Hf3GeO8", "space_group": "P-43m", "property": "Raman spectrum", "method": {"name": "harmonic modes at Γ, from force constants, Born charges and Raman tensors by perturbation theory in r²SCAN, with Placzek's formula for a powder's areas at 532 nm and 300 K, off resonance", "program": "The DFT code, with our own scripts for the modes, their symmetries and their areas", "known_error": "In our tests on 40 insulators, half of 110 measured Raman lines were met within 1.4%, and nine in ten within 7%; the line of largest area was the one that is measured strongest in 8 of 10 crystals (whose spectra we took from memory), and no efficiency was set against a measured one."}, "notes": ["Strongest means of largest area. Widths aren't calculated, and a narrow line may stand taller.", "Only a few kinds of bond are examined in naming a mode's motion, so it may also stretch others.", "The values leave out spin–orbit coupling.", "The remaining notes are on the crystal's structure and ground state.", "The gap in r²SCAN is typically 20 to 30% too narrow, by our tests."], "caution": "Some of these results are doubtful; see the notes after them.", "structure": {"cell": {"a": 5.036}, "sites": [["Hf", "3c", 0, 0.5, 0.5], ["Ge", "1a", 0, 0, 0], ["O", "4e", 0.2043, 0.2043, 0.2043], ["O", "4e", 0.6997, 0.6997, 0.6997]], "relaxed_in": "r²SCAN", "starting_structure": "a calculated one from the Alexandria database"}, "values": {"lines_allowed_by_symmetry": 10, "strongest_line_cm-1": 287, "strongest_line_percent_of_area": 41, "strongest_line_efficiency_1e-9_per_cm_per_sr": 200, "total_efficiency_1e-9_per_cm_per_sr": 480, "lines": [{"frequency_cm-1": 180, "symmetry": "T2", "area_percent_of_strongest": 1, "kinetic_energy_and_motion": "Hf 57%, Ge 31%"}, {"frequency_cm-1": 229, "symmetry": "T2", "area_percent_of_strongest": 1, "kinetic_energy_and_motion": "O 77%, Ge 22%"}, {"frequency_cm-1": 258, "symmetry": "T2", "area_percent_of_strongest": 5, "kinetic_energy_and_motion": "Hf 63%, O 23%"}, {"frequency_cm-1": 287, "symmetry": "E", "area_percent_of_strongest": 100, "kinetic_energy_and_motion": "O 100%; bends GeO₄ groups"}, {"frequency_cm-1": 437, "symmetry": "A1", "area_percent_of_strongest": 14, "kinetic_energy_and_motion": "O 100%"}, {"frequency_cm-1": 481, "symmetry": "T2", "area_percent_of_strongest": 2, "kinetic_energy_and_motion": "O 84%"}, {"frequency_cm-1": 540, "symmetry": "T2", "area_percent_of_strongest": 71, "kinetic_energy_and_motion": "O 95%; stretches Hf–O"}, {"frequency_cm-1": 702, "symmetry": "E", "area_percent_of_strongest": 7, "kinetic_energy_and_motion": "O 100%; stretches Hf–O"}, {"frequency_cm-1": 749, "symmetry": "T2", "area_percent_of_strongest": "<1", "kinetic_energy_and_motion": "O 91%; stretches Ge–O antisymmetrically"}, {"frequency_cm-1": 761, "symmetry": "A1", "area_percent_of_strongest": 41, "kinetic_energy_and_motion": "O 100%; stretches Ge–O symmetrically"}], "optical_modes_by_where_symmetry_allows_them": {"Raman": "2A1 + 2E", "Raman and infrared": "6T2", "neither Raman nor infrared": "3T1"}, "mean_electronic_permittivity": 4.58}, "ground_state": {"method": "r²SCAN", "program": "dft", "energy_above_hull_meV_per_atom": 13, "magnetic_order": "none"}, "notes_on_the_results": {"notes": ["The line at 540 cm⁻¹ is 71% as strong as the strongest, so the calculation's error could make them change places.", "For the three strongest lines, the sites with at least 15% of the kinetic energy are: O1 (78%) and O2 (22%) in the E line at 287 cm⁻¹; O2 (73%) and O1 (22%) in the T2 line at 540 cm⁻¹; O1 (94%) in the A1 line at 761 cm⁻¹. An element's sites are numbered in the structure's order.", "Polar modes are given at their transverse frequencies, with only the Raman area that is scattered within about 15 cm⁻¹ of those. Their longitudinal and oblique waves scatter at other frequencies, up to 771 cm⁻¹, and are left out of the lines, the total and the shares.", "A separate calculation of its harmonic spectrum, by frozen waves, found no imaginary mode at its own wavevectors."]}, "run_times": {"this_property": ["r²SCAN DFPT Γ-point phonons, permittivity and Born charges with their ground state (12 atoms, 5×5×5 k-mesh, further k-points of its own for the field's response): 22 s on 16 vCPUs (AMD EPYC).", "r²SCAN DFPT Raman tensors and χ⁽²⁾ with their ground state (12 atoms, 3×3×3 k-mesh, 4×4×4 k-mesh for the density and further k-points of its own for the field's response): 18 s on 16 vCPUs (AMD EPYC).", "Together these used 11 vCPU-minutes."]}}